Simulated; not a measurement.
{"property": "migration barrier, by several methods", "host": "CdTe", "host_structure": "zinc-blende", "defect": "interstitial As", "charge": 1, "unpaired_electrons": 0, "definition": "The highest point of the lowest path that was found on which the guest can travel without end in at least one direction, counted from the defect's lowest form (a form is a relaxed local minimum), at a fixed charge and spin. As for diffusion in equilibrium, the path needn't pass through that form, though a guest that starts there has to get out of it first. The guest may take a host atom's site while that atom stays beside it (within 3.3 Å for the lowest form, unless the path has a lower one, and about 4.7 Å on the way, or 0.3 Å more in the larger cell). It leaves out the energy to form the defect, and any trapping at others. That path is r²SCAN's, for travel in all three dimensions. A rough first look in r²SCAN tried the charges +3, +1, 0 and −1. This one was taken as the lowest of those over part of the gap. It needn't be the stable one at a given Fermi level.", "in_every_method": "The structures are r²SCAN's, in fixed supercells on the host's r²SCAN lattice, and the other methods' values are at those. A method shares the doubts of those that it builds on. There is no zero-point, thermal or spin–orbit term, and the two functionals have no added dispersion term. The values are for supercells with no spin polarisation, and a state with opposite moments on two parts of the defect can be lower. A charged cell has a uniform background, and no correction, which would nearly cancel in a barrier.", "check_against_measurements": "Only the two functionals were set against measurements of anything like this defect. The search can miss a lower form or path, which no later method would mend, and a measured barrier can include trapping or be along a harder direction.", "methods": [{"method": "r²SCAN", "program": "dft", "how": "Plane-wave PAW DFT, on the host's r²SCAN lattice, with the supercell fixed and all atoms free. Forms were relaxed from many starts and joined by climbing-image elastic bands, in r²SCAN at 420 eV, in 64 sites with 2×2×2 k-points. The search then went on from its low forms and hops in 128 sites with one mean-value k-point. In all it took 98 relaxations and 72 bands in r²SCAN. r²SCAN's barrier is from single points on the deciding structures, at 520 eV with 2×2×2 k-points. Those runs were made earlier, and aren't among the times below.", "known_error": "It missed 10 loosely measured barriers of interstitials, most in nitrides, by 0.43 eV on average (at worst 1.15 too low).", "barrier_eV": 0.59}, {"method": "HSE06", "program": "dft", "how": "r²SCAN's value, plus the change from r²SCAN to HSE06 in self-consistent single points, in 64 sites at 520 eV with 2×2×2 k-points.", "known_error": "With its own structures it did about as well as r²SCAN on those.", "barrier_eV": 0.63}, {"method": "RPA+ on r²SCAN's orbitals", "program": "dft", "how": "r²SCAN's value, plus the change from r²SCAN to exact exchange with random-phase correlation and a local short-range correction, evaluated once on r²SCAN's orbitals. That is for the whole cell of 64 sites at 500 eV, without the cores' correlation, at the one k-point (½, ½, 0).", "known_error": "It wasn't checked on this sort of defect, and was no nearer than r²SCAN to other guests' measured barriers. Another k-point moved its change by up to 0.24 eV in a test with a small gap, and by 0.03 or less in four others.", "doubts": ["Some of these results are doubtful; see the notes after them."], "barrier_eV": 0.6, "each_run_with_its_scf": ["62.6 minutes on 32 vCPUs, with 43 GiB", "70.8 minutes on 32 vCPUs, with 43 GiB"], "notes_on_the_results": {"doubts": ["r²SCAN's gap at that k-point is only 0.33 eV in one structure, and the RPA is unsure at small gaps."]}}, {"method": "RPA+ on HSE06's orbitals", "program": "dft", "how": "HSE06's value, plus the change from HSE06 to exact exchange with random-phase correlation and a local short-range correction, evaluated once on HSE06's orbitals. That is for the whole cell of 64 sites at 500 eV, without the cores' correlation, at the one k-point (½, ½, 0).", "known_error": "It wasn't checked on this sort of defect, and was no nearer than r²SCAN to other guests' measured barriers. Other k-points moved its change by up to 0.05 eV in five hops in Si and Ge.", "barrier_eV": 0.62, "each_run_with_its_scf": ["88.0 minutes on 60 vCPUs, with 52 GiB", "97.7 minutes on 60 vCPUs, with 51 GiB"]}, {"method": "CCSD(T) embedded in RPA+", "program": "dft", "how": "The value in RPA+ on HSE06's orbitals, plus the change when coupled cluster with singles, doubles and perturbative triples replaces it for a region around the defect, in the same cell and at the same k-point. It keeps about 8 to 11 virtual natural orbitals for each occupied one, with an MP2 correction for more. The rest of the crystal stays in RPA+.", "known_error": "It wasn't checked on this sort of defect, and was no nearer than r²SCAN to other guests' measured barriers. A larger region or more virtual orbitals moved it by up to 0.03 eV in five simple closed-shell hops.", "why_null": "It wasn't run, since a region of whole shells, with all the nearest neighbours of the atoms that change, would have over about 48 occupied orbitals, the limit that was set for these machines' memory.", "barrier_eV": null}], "structures": {"about": "r²SCAN's places in the smaller cell, in Å, of the atoms near the change, at the minimum and then at the saddle, where like atoms are paired by nearness. The saddle needn't lie beside the minimum, so the arrows needn't show a single hop, and an atom's periodic image may be nearer to the guest than the place that is shown.", "unit_cell_ang": [[6.557, 0.0, 0.0], [0.0, 6.557, 0.0], [0.0, 0.0, 6.557]], "supercell_ang": [[0.0, 0.0, 13.115], [13.115, 0.0, 0.0], [0.0, 13.115, 0.0]], "atoms": ["As 0.00 0.00 0.00 → 1.45 -0.19 -1.41", "Cd -2.36 -0.72 -0.70 → -1.54 -0.89 -0.55", "Te 0.74 0.82 -2.42 → -0.31 1.58 -1.86", "Cd 2.20 -0.98 -4.14 → 2.15 -0.89 -3.88", "Te 0.73 -2.43 0.83 → 0.43 -2.48 0.78", "Te -3.09 -2.56 -2.54 → -2.89 -2.43 -2.45", "Te -3.42 1.09 1.12 → -3.01 0.88 1.03", "Cd -1.21 2.40 -3.96 → -1.34 2.60 -4.35", "Cd 2.27 2.60 -0.74 → 2.15 2.80 -0.54"]}, "run_times": ["r²SCAN single point, in the DFT code, 2 runs (65 atoms): 64 s each on 16 vCPUs (AMD EPYC).", "HSE06 single point, in the DFT code, 2 runs (65 atoms): 418 to 472 s each on 16 vCPUs (AMD EPYC).", "RPA+ single point on r²SCAN's orbitals, in the DFT code, 2 runs (65 atoms): 3,756 to 4,251 s each on 32 vCPUs (AMD EPYC).", "RPA+ single point on HSE06's orbitals, in the DFT code, 2 runs (65 atoms): 5,280 to 5,863 s each on 60 vCPUs (Intel Xeon)."]}